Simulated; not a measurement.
{"formula": "La2Pt3AgAs4", "space_group": "P-4m2", "property": "optical response and colour of a metal", "method": {"name": "r²SCAN", "program": "dft", "known_error": "In our tests on 21 metals, its reflectance near 633 nm missed the measured one by 4 percentage points in the median, but by 19 to 28 in copper, TiN and AuAl₂, and in an earlier test by 38 in VN."}, "notes": ["The spectrum is that of independent particles, without local fields or spin–orbit coupling. The free electrons' damping isn't calculated, but taken as 0.1 eV. The transitions between bands are smeared by 0.1 eV, and their lifetimes, which would smooth peaks and dips, are left out.", "A reflectance is a flat surface's at normal incidence, and the colour is that of its mirror reflection in daylight. They and ε are means over polarisations. The film is free-standing and has that mean ε, and the sunlight is AM1.5G. The sphere is far smaller than the wavelength, and a value for a range is a mean over photon energy. The dip is the lowest clear local minimum from 390 to 750 nm, and its place is only rough.", "r²SCAN misplaces the f levels of La, so the transitions from or to them are unreliable.", "The lowest plasmon is taken as the first energy at which ε₁ rises through zero with an ε₂ under 2, or under 5 if that zero is sharp. The strongest peak of energy loss can lie far higher. Over 8 eV ε₁ often grazes zero, so the plasmon can be many eV wide, and another zero could have counted. Its energy hasn't been tested against measurement."], "values": {"unscreened_plasma_energy_of_free_electrons_eV": 3.5, "least_unscreened_plasma_energy_over_polarisations_eV": 2.51, "polarisation_of_plasmon_and_onset": "across c", "lowest_plasmon_eV": 13.46, "interband_onset_eV": null, "reflectance_percent": {"450 nm": 47, "550 nm": 45, "633 nm": 42, "650 nm": 42}, "permittivity_at_633_nm": {"ε1": 5.5, "ε2": 14}, "dip_in_reflectance": {"wavelength_nm": 650, "reflectance_percent": 42}, "interband_ε2": {"0.5 eV": 41, "0.75 eV": 35, "1 eV": 30, "1.25 eV": 21, "1.5 eV": 17, "2 eV": 14, "3 eV": 13, "5 eV": 8.3}, "colour_CIELAB": {"L*": 73, "a*": -2, "b*": -2, "C*": 3}, "sunlight_absorbed_by_an_opaque_piece_percent": 48, "daylight_through_a_10_nm_film_percent": 28, "width_of_hyperbolic_range_eV": 0.0, "absorption_of_a_small_sphere_in_water_um2_per_um3": {"400 to 700 nm": 15, "700 to 1350 nm": 7.3}, "mean_interband_ε2_from_800_to_2500_nm": 28}, "structure": {"cell": {"a": 4.516, "c": 9.903}, "sites": [["La", "2g", 0, 0.5, 0.2537], ["Pt", "1a", 0, 0, 0], ["Pt", "2g", 0, 0.5, 0.6121], ["Ag", "1b", 0.5, 0.5, 0], ["As", "1c", 0.5, 0.5, 0.5], ["As", "1d", 0, 0, 0.5], ["As", "2g", 0, 0.5, 0.8634]], "relaxed_in": "r²SCAN", "starting_structure": "a calculated one from the Alexandria database"}, "ground_state": {"method": "r²SCAN", "program": "dft", "energy_above_hull_meV_per_atom": 110, "magnetic_order": "none"}, "notes_on_the_results": {"notes": ["The free electrons' plasma energy is 3.50 eV (3.9 across c and 2.5 along c). The plasmon is given for light polarised across c, where the crystal conducts best. That polarisation's ε₁ first rises through zero at 1.45 eV, but with an ε₂ of 16 that is too damped to count as a plasmon. The lowest zero that is sharp, or has little loss, is the plasmon at 13.46 eV.", "Up to 8 eV, the mean ε₂ of the transitions between bands has a local peak of 17 at 2.4 eV. For light polarised across c, the ε₂ of the transitions between bands is already over 1 at 0.3 eV, the lowest energy that is looked at, so no onset is given. A clear window, in which it stays under 1 just above the plasmon, is looked for only where the plasmon lies under 5 eV.", "The absorption of a small sphere of it in water has no strong, clear peak between 0.5 and 5 eV, but rises to 51 μm² per μm³ by 5 eV. The sphere's plasmon needs ε₁ near −3.5 and a small ε₂.", "From 0.41 eV to 1.18 eV, ε₁ is negative for one polarisation and positive for another, and that is the widest of several such stretches. But to count as hyperbolic it has to be larger in size than ε₂ in both, and no such range is 0.05 eV wide. Within that stretch it comes nearest at 0.97 eV, where ε is −16 + 30i across c and 19 + 35i along c."]}, "run_times": {"this_property": ["r²SCAN single point with independent-particle optics (10 atoms, 294 k-points, 147-point k-mesh for the optics, 176 bands, k·p interpolation between the k-points): 3.7 min on 4 vCPUs (Intel Xeon)."]}}